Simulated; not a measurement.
{"formula": "Ba2Ag5In3", "space_group": "Ibam", "property": "orbital make-up of the electronic states", "method": {"name": "r²SCAN, with Löwdin's projections of the states", "program": "our DFT code", "known_error": "In our tests on 61 crystals, our DFT code and VASP agreed within 0.05 eV on a centre and 1 point on a share nine times in ten, but another choice of orbitals often changes a share by 10 to 60% of itself, and typically moves a centre by 0.1 eV, or by 0.3 for an early metal's d and 0.7 for a metal's p."}, "notes": ["Our DFT code projects the states on free atoms' orbitals, made orthogonal by Löwdin's method, and our own script averages over energy, so counts and shares are approximate.", "A shell's centre is the mean energy of the middle 80% of its filled states, over all its element's atoms, and its marks are the means around their 10% and 90% points. Its count includes its share of the bonds, so a formally empty shell has one too.", "Energies are from the Fermi level, and states are counted down to −12 eV, or −17 for Ba 5p, In 5s and In 5p. A shell may have gaps between its marks, so its centre is a mean and needn't be a level. Weight in a distant band can pull a mark far out, and the centre too.", "Densities of states are of both spins, and are converged to about 5%, except beside narrow peaks and in dips. Those at the Fermi level are averaged over about 0.1 eV, so beside a steep edge they take in its tail.", "The rest of the states lies in shells that aren't named, such as most elements' outer s, or in no orbital, as between the atoms. Most metals' empty p shells aren't projected on, so their neighbours' counts and shares take in part of that weight.", "The empty d shell of Ba is projected on for the shares, and not for the counts.", "The d shell of Ba is wide enough to take in part of the neighbours' states, so its weight at the Fermi level can be too high.", "These states are calculated without spin–orbit coupling, which would split Ba 5p and In 5p."], "values": {"filled_shells": {"Ba 5p": {"electrons_per_atom": 6.0, "centre_eV": -13.99, "lower_mark_eV": -14.1, "upper_mark_eV": -13.9}, "Ag 4d": {"electrons_per_atom": 9.8, "centre_eV": -4.96, "lower_mark_eV": -5.6, "upper_mark_eV": -4.1}, "In 5s": {"electrons_per_atom": 1.5, "centre_eV": -5.51, "lower_mark_eV": -7.3, "upper_mark_eV": -1.6}, "In 5p": {"electrons_per_atom": 2.7, "centre_eV": -2.14, "lower_mark_eV": -5.6, "upper_mark_eV": -0.2}}, "states_at_the_fermi_level_per_eV_per_atom": 0.53, "mean_states_per_eV_per_atom_in_ranges_from_the_fermi_level": {"−1.5 to 0 eV": 0.39, "−0.3 to 0 eV": 0.54, "0 to 0.3 eV": 0.55, "0 to 1.5 eV": 0.49}, "shares_at_the_fermi_level_percent": {"In 5p": 52, "Ba 5d": 25, "Ag 4d": 5, "In 5s": 3, "the rest": 15}, "states_at_the_fermi_level_per_eV_per_atom_of_its_element": {"Ba 5d": 0.65, "Ag 4d": 0.056, "In 5s": 0.056, "In 5p": 0.92}}, "structure": {"cell": {"a": 11.395, "b": 13.644, "c": 6.783}, "sites": [["Ba", "8j", 0.2307, 0.1285, 0], ["Ag", "4a", 0, 0, 0.25], ["Ag", "8g", 0, 0.2862, 0.25], ["Ag", "8j", 0.1569, 0.3906, 0], ["In", "4b", 0.5, 0, 0.25], ["In", "8j", 0.0996, 0.8574, 0]], "relaxed_in": "r²SCAN", "starting_structure": "a calculated one from the Alexandria database"}, "ground_state": {"method": "r²SCAN", "program": "our DFT code", "energy_above_hull_meV_per_atom": 39, "magnetic_order": "none"}, "notes_on_the_results": {"notes": ["Within 1.5 eV of the Fermi level the density of states, per eV and atom and averaged over about 0.1 eV, is highest (0.57) at +0.40 eV. It stays above half of that from −1.33 to +1.43 eV. Within 1.5 eV of the Fermi level it is lowest (0.24) at −1.45 eV."]}, "run_times": {"this_property": ["Our DFT code, r²SCAN single point with density of states, 2 runs (20 atoms, 6×6×6 k-mesh, 11×11×11 k-mesh for the density of states): 3.4 to 4.5 min each on 16 vCPUs (Intel Xeon).", "Of these, the runs added for the analysis of the shells (methods run: r²SCAN) used 72 vCPU-minutes.", "Of these, the runs added for the analysis of the Fermi level (methods run: r²SCAN) used 55 vCPU-minutes.", "A calculation may also rest on runs that weren't added for it."]}}